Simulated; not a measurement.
{"formula": "Y2RhSn", "space_group": "P2_1/m", "property": "plasma frequency and Fermi velocity", "method": {"name": "r²SCAN", "program": "The DFT code and BoltzTraP2 26.3.1", "known_error": "In our tests on 28 metals, its plasma frequencies missed the measured ones by 13% in the median and were mostly too high, most of all in the magnets Fe and FeSn, at 1.7 and 2.6 times the measured."}, "notes": ["BoltzTraP2 interpolated the bands from 2075 irreducible k-points. The sums over the Fermi surface are at 300 K, without spin–orbit coupling. The plasma frequency is Drude's, unscreened. All electrons are taken to have one mean free path λ, which isn't calculated. Correlations that make electrons heavier are left out."], "values": {"plasma_frequency_eV": 2.59, "rms_fermi_velocity_1e5_m_per_s": 3.88, "resistivity_times_mean_free_path_1e-16_ohm_m2": 30.0, "lowest_plasma_frequency_eV": 1.77, "highest_plasma_frequency_eV": 3.53, "resistivity_times_mean_free_path_along_best_axis_1e-16_ohm_m2": 17.0, "resistivity_times_mean_free_path_along_worst_axis_1e-16_ohm_m2": 62.4}, "structure": {"cell": {"a": 6.247, "b": 3.902, "c": 8.704, "beta": 110.13}, "sites": [["Y", "2e", 0.1747, 0.25, 0.3923], ["Y", "2e", 0.7456, 0.25, 0.9555], ["Rh", "2e", 0.1175, 0.25, 0.7959], ["Sn", "2e", 0.6278, 0.25, 0.2952]], "relaxed_in": "r²SCAN", "starting_structure": "a calculated one from the Alexandria database"}, "ground_state": {"method": "r²SCAN", "program": "dft", "energy_above_hull_meV_per_atom": 40, "magnetic_order": "none"}, "notes_on_the_results": {"notes": ["The plasma frequency is 3.53 eV along b, 2.13 along [10−1] and 1.77 at 19° from [101], with a root mean square of 2.59. On their own k-mesh, these sums have 0.42 states per eV and atom at the Fermi level.", "The resistivity times λ is 17.0 × 10⁻¹⁶ Ω m² along b, 39.7 along [10−1] and 62.4 at 19° from [101], with a harmonic mean of 30.0."]}, "run_times": {"this_property": ["r²SCAN single point with band energies, 8 runs (8 atoms, 240 k-points): from 12 s (bands at 112 k-points) to 27 s (bands at 1,038 k-points) on 16 vCPUs (AMD EPYC), summing to 2.5 min.", "BoltzTraP2, band interpolation and Boltzmann transport, 4 runs (8 atoms, 6 bands): from 2 s (112 irreducible k-points) to 13 s (2,075 irreducible k-points) on 4 vCPUs (AMD EPYC), summing to 20 s.", "Together these used 41 vCPU-minutes."]}}